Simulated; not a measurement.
{"formula": "Pd14CuAg", "space_group": "Amm2", "property": "Bader charges", "method": {"name": "r²SCAN, with Bader's analysis of the density", "program": "our DFT code", "known_error": "In our tests on over 100 crystals, our DFT code's and VASP's mean charges of an element differed by 0.01 e in the median, and by about 0.3 e at most, in perchlorates, where our DFT code's match a calculation with all the electrons."}, "notes": ["Sites are numbered by element in the order of the structure's list, and are given only where an element's atoms differ by 0.05 e or more.", "A Bader charge is not an oxidation state: in a salt it's usually smaller, and in an alloy it also counts how the atoms share the space.", "Our own script averages the atoms' charges, and gives any maximum of the density on a bond between two like atoms of a non-metal or metalloid to those atoms.", "Electrons between the atoms, as in an electride, count as an atom's unless the density has a maximum there."], "caution": "The crystal's structure or ground state is in some doubt; see the notes after the results.", "values": {"mean_charges_e": {"Pd": -0.03, "Cu": 0.29, "Ag": 0.13}, "charges_of_unlike_sites_e": {"Pd1": 0.0, "Pd2": 0.01, "Pd3": -0.02, "Pd4": -0.04, "Pd5": -0.01, "Pd6": -0.07, "Pd7": -0.04}, "mean_basin_volumes_Å3": {"Pd": 15.2, "Cu": 11.6, "Ag": 14.8}}, "structure": {"cell": {"a": 9.078, "b": 5.496, "c": 9.571}, "sites": [["Pd", "2a", 0, 0, 0], ["Pd", "2a", 0, 0, 0.4992], ["Pd", "4c", 0.2486, 0, 0.6641], ["Pd", "4c", 0.2549, 0, 0.1661], ["Pd", "4d", 0, 0.2493, 0.2497], ["Pd", "4e", 0.5, 0.249, 0.5776], ["Pd", "8f", 0.252, 0.2477, 0.4145], ["Cu", "2b", 0.5, 0, 0.3288], ["Ag", "2b", 0.5, 0, 0.8274]], "relaxed_in": "r²SCAN", "starting_structure": "a calculated one from the Alexandria database"}, "ground_state": {"method": "r²SCAN", "program": "our DFT code", "energy_above_hull_meV_per_atom": 24, "magnetic_order": "ferromagnetic"}, "notes_on_the_results": {"notes": ["The remaining notes are on the crystal's structure and ground state.", "DFT often gives a metal weak moments that the real one lacks, so this one's may not be real."]}, "run_times": {"this_property": ["Our DFT code, r²SCAN single point with Bader charges (16 atoms, 960 k-points, spin-polarised): 6.4 min on 16 vCPUs (Intel Xeon)."]}}